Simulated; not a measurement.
{"material": "amorphous SiO₂/largely crystalline HfO₂ with an oxide layer of 75% Dy and 25% Ba", "family": "dipole layers between amorphous silica and largely crystalline hafnia", "design": {"dopant": "Dy", "codopant": "Ba", "share": 25}, "added_cations_1e14_per_cm2": {"Ba": 1.81, "Dy": 5.44}, "method": "Learned potentials made this structure. NEP89 quenched the two films, and PET-MAD relaxed them, and then, with every mass set to 25 u, melted the middle of the stack at 5000 K, held it at 3200 K for 4.5 ps, cooled it to 1400 K in 9 ps and then to 100 K, and relaxed it. r²SCAN in our DFT code at 500 eV (PAW, Γ point, dipole correction) then relaxed it for up to 12 steps, towards 0.12 eV/Å. Atoms tagged 0 stayed where the potentials put them, and those tagged 2 moved as one body. The undoped stacks' and crystalline oxides' values were calculated beforehand in our DFT code, with the same PAW files. A threshold shift is the vacuum step of a blank, which is the same stack with a layer of HfO₂, less this stack's. The learned potential is poor for open 4f shells, so it melted Y in place of Dy, and only the DFT relaxation tells the two apart. There Dy is trivalent, with its 4f electrons held in the core, so their levels are left out of the gap.", "check_against_measurements": "This method missed its check: for six elements, differences between mean shifts were 0.32 V off, where 0.25 was allowed and predicting no change gives 0.44. That supports a large change's direction, and not its size. The other quantities are unchecked. No measured shift was compared for Ba. Measured with Dy alone, in other stacks: about −0.25 V from a 1 nm cap, of which an unknown share reached the interface (Van Elshocht et al., Journal of Vacuum Science and Technology B 27, 209, 2009).", "limits": "There is no silicon channel, gate metal or fixed charge, and the layer was put at the interface by hand. The potentials have no explicit long-range electrostatics. PET-MAD's energies favour large dipoles more than r²SCAN's do, so it probably exaggerates differences between layers. The slab's free faces can set its gap. The melt's height is fixed by an assumed volume for each oxide, which the added thickness mostly repeats.", "note": "This is one small glass. Its step scatters from glass to glass by 0.6 to 1.2 V, depending on the layer, so only the mean of many is a prediction. A state's shares are as our DFT code divides it among the atoms, and another division would give other shares.", "caution": "Some of these results are doubtful; see the notes after them.", "zero_of_the_shifts": "The blank only adds HfO₂ to HfO₂, which should shift nothing, yet its vacuum step lies 0.26 ± 0.05 V from that of the stack with no layer, for an unknown cause. So the zero of these shifts is unsure by about that much, and those from the blank were mostly more negative than the measured ones.", "threshold_shift_of_all_cells_V": {"mean": -0.667, "standard_error": 0.075, "cells": 128, "mean_from_the_stack_with_no_layer": -0.402}, "r2SCAN": {"vacuum_step_hafnia_less_silica_eV": -0.387, "slab_gap_eV": 4.068, "highest_filled_state_shares": {"O": 0.94, "Si": 0.0, "Hf": 0.04, "Ba": 0.0, "Dy": 0.02}, "lowest_empty_state_shares": {"O": 0.47, "Si": 0.03, "Hf": 0.42, "Ba": 0.02, "Dy": 0.06}, "threshold_shift_V": -0.64, "largest_force_left_eV_per_angstrom": 0.299, "dopants": {"Ba": {"effective_coordination_number": 5.0, "oxygen_bond_angstrom": 2.648, "share_of_its_oxygens_on_Si": 0.73, "share_of_its_oxygens_on_Hf": 0.18}, "Dy": {"effective_coordination_number": 5.27, "oxygen_bond_angstrom": 2.259, "share_of_its_oxygens_on_Si": 0.29, "share_of_its_oxygens_on_Hf": 0.62}}, "Si_O_Si_bridges": 44, "oxygens_on_one_Si": 8, "O_O_bonds": 0}, "structure_from_the_learned_potentials": {"cell_angstrom": [10.5, 10.5, 29.0], "elements": "O Si O Si O O O O O O Si O Si O O O O Si O Si O O O Si O O Si O O O O Si Si Si O O Si O Si O O O O O O O Si Si Si O Si O Si Si O Si O O O O Si O Si Si O O O O O O Si O O Hf O O O O O O O Hf O O Hf O O Hf Hf Hf Hf O O O O O Hf O O O O O Hf O Hf Hf Hf O Hf O Hf Hf O O O Hf O Hf Hf O O O O Hf O O O O O O Hf O O Hf O O Hf O O Hf Hf O O O O Ba Dy O O Ba Dy Dy O Dy Dy O O O O Dy O O O", "tags": "1000110001011011010110111001100111110001110011100010011110000100000001001121121222111222111222112121122121211221121121122122122221122211211222111111111111111111111", "positions_angstrom": [[1.685, 2.992, 10.195], [8.499, 0.38, 6.318], [6.005, 5.307, 7.91], [9.253, 5.872, 6.853], [0.202, 8.306, 14.875], [6.117, 0.942, 9.506], [2.183, 1.842, 8.098], [8.112, 10.235, 7.761], [0.698, 2.908, 6.178], [6.874, 8.778, 9.068], [9.8, 2.844, 7.025], [7.961, 6.907, 10.526], [1.008, 1.846, 9.213], [5.594, 0.103, 7.291], [3.179, 3.788, 12.125], [6.338, 1.998, 11.741], [1.512, 9.627, 7.767], [5.298, 8.779, 12.382], [10.091, 1.973, 8.362], [8.315, 7.937, 9.286], [4.36, 4.004, 9.69], [7.318, 10.379, 5.306], [3.861, 1.633, 10.736], [3.29, 3.19, 10.669], [5.34, 9.998, 11.366], [7.854, 5.862, 6.02], [1.434, 7.113, 6.003], [8.496, 1.17, 10.329], [2.669, 8.362, 9.803], [1.994, 0.681, 5.738], [9.397, 4.352, 7.391], [3.075, 9.858, 13.928], [9.622, 0.007, 10.666], [8.427, 4.144, 13.181], [7.442, 5.438, 12.747], [4.303, 7.64, 11.781], [5.011, 2.874, 6.103], [5.503, 6.865, 5.802], [4.252, 7.87, 5.81], [9.13, 7.479, 12.888], [9.683, 10.396, 12.259], [0.598, 0.638, 10.224], [9.069, 6.907, 8.116], [4.816, 9.271, 5.094], [9.355, 9.08, 9.89], [2.435, 9.206, 12.524], [7.634, 2.469, 10.821], [2.5, 8.381, 8.159], [2.096, 2.129, 6.494], [8.59, 2.023, 6.295], [2.7, 7.989, 11.42], [5.71, 4.23, 5.522], [5.738, 3.947, 8.786], [7.843, 6.935, 12.14], [8.64, 3.278, 11.798], [5.33, 1.024, 10.912], [9.892, 4.589, 13.633], [1.685, 7.072, 7.623], [0.053, 6.23, 5.885], [9.991, 10.393, 6.012], [1.025, 9.971, 6.237], [7.031, 3.518, 9.705], [6.66, 10.376, 8.473], [6.28, 5.552, 6.309], [3.852, 8.416, 7.277], [5.303, 1.534, 5.221], [3.381, 3.003, 6.068], [5.571, 2.79, 7.647], [1.128, 8.597, 5.408], [7.707, 3.172, 14.272], [5.718, 0.02, 5.668], [2.946, 6.941, 5.318], [1.34, 10.483, 20.292], [8.083, 1.741, 15.619], [6.403, 9.277, 22.086], [6.094, 9.661, 18.347], [2.726, 0.886, 13.973], [6.401, 4.03, 22.087], [7.291, 2.654, 19.449], [8.153, 3.704, 23.898], [8.153, 8.955, 23.899], [4.651, 5.144, 22.381], [2.816, 0.33, 18.249], [4.451, 0.237, 20.259], [9.319, 2.758, 19.024], [9.902, 9.278, 22.082], [1.16, 1.262, 23.846], [8.152, 10.393, 22.372], [6.388, 4.689, 19.629], [2.634, 1.66, 19.767], [10.003, 9.583, 19.542], [9.905, 1.303, 21.891], [4.654, 1.262, 23.845], [2.899, 4.031, 22.088], [0.973, 6.436, 18.147], [5.94, 4.399, 17.76], [4.653, 10.392, 22.373], [4.565, 5.201, 20.302], [1.15, 3.702, 23.906], [8.25, 5.135, 20.284], [5.722, 1.57, 17.045], [6.402, 6.554, 21.896], [2.902, 7.808, 23.477], [9.11, 2.603, 17.045], [2.901, 2.555, 23.473], [4.962, 6.209, 17.213], [9.902, 2.557, 23.474], [1.558, 5.888, 15.425], [3.097, 9.167, 19.545], [1.148, 8.955, 23.9], [1.152, 5.142, 22.38], [10.029, 6.156, 19.61], [1.616, 7.933, 20.032], [2.904, 1.308, 21.885], [7.961, 10.034, 20.265], [2.78, 6.22, 19.659], [4.648, 3.702, 23.901], [6.605, 8.371, 19.839], [4.283, 3.2, 17.071], [9.905, 4.027, 22.087], [8.145, 1.265, 23.843], [1.215, 5.156, 20.328], [1.158, 6.514, 23.849], [1.151, 10.394, 22.372], [6.354, 6.648, 18.761], [2.907, 6.558, 21.893], [2.9, 9.282, 22.091], [9.902, 6.554, 21.896], [8.154, 6.514, 23.851], [8.921, 7.836, 19.389], [5.943, 1.135, 19.094], [6.4, 1.304, 21.887], [4.653, 8.952, 23.899], [6.403, 7.806, 23.478], [9.831, 0.952, 15.09], [3.488, 7.625, 18.028], [9.902, 7.81, 23.475], [4.385, 2.552, 19.122], [2.409, 2.657, 16.575], [6.4, 2.557, 23.471], [8.154, 5.144, 22.378], [4.652, 6.511, 23.855], [3.242, 4.933, 18.018], [9.599, 0.796, 18.641], [1.021, 2.525, 18.959], [4.572, 5.364, 13.407], [1.553, 7.865, 16.538], [0.468, 9.365, 17.761], [4.748, 9.463, 13.756], [0.947, 2.191, 12.938], [5.408, 9.605, 16.121], [0.827, 0.935, 17.07], [7.322, 10.389, 15.247], [1.203, 4.525, 17.092], [0.504, 6.506, 13.619], [2.985, 9.212, 15.426], [4.648, 8.149, 20.285], [5.601, 7.506, 15.935], [4.545, 4.716, 15.768], [9.127, 9.459, 14.113], [9.785, 4.591, 18.361], [1.833, 6.752, 11.903], [6.682, 8.002, 12.653]]}, "structure_after_r2SCAN": {"cell_angstrom": [10.5, 10.5, 29.0], "elements": "O Si O Si O O O O O O Si O Si O O O O Si O Si O O O Si O O Si O O O O Si Si Si O O Si O Si O O O O O O O Si Si Si O Si O Si Si O Si O O O O Si O Si Si O O O O O O Si O O Hf O O O O O O O Hf O O Hf O O Hf Hf Hf Hf O O O O O Hf O O O O O Hf O Hf Hf Hf O Hf O Hf Hf O O O Hf O Hf Hf O O O O Hf O O O O O O Hf O O Hf O O Hf O O Hf Hf O O O O Ba Dy O O Ba Dy Dy O Dy Dy O O O O Dy O O O", "tags": "1000110001011011010110111001100111110001110011100010011110000100000001001121121222111222111222112121122121211221121121122122122221122211211222111111111111111111111", "positions_angstrom": [[1.669, 2.979, 10.166], [8.499, 0.38, 6.318], [6.005, 5.307, 7.91], [9.253, 5.872, 6.853], [0.434, 8.084, 14.784], [6.132, 0.99, 9.461], [2.183, 1.842, 8.098], [8.112, 10.235, 7.761], [0.698, 2.908, 6.178], [6.871, 8.777, 9.062], [9.8, 2.844, 7.025], [7.966, 6.873, 10.496], [1.004, 1.83, 9.201], [5.594, 0.103, 7.291], [3.107, 3.762, 12.086], [6.362, 2.02, 11.705], [1.512, 9.627, 7.767], [5.445, 8.802, 12.328], [10.091, 1.973, 8.362], [8.307, 7.922, 9.281], [4.359, 4.0, 9.682], [7.318, 10.379, 5.306], [3.875, 1.621, 10.698], [3.276, 3.169, 10.645], [5.457, 10.009, 11.287], [7.854, 5.862, 6.02], [1.434, 7.113, 6.003], [8.497, 1.136, 10.289], [2.741, 8.414, 9.769], [1.994, 0.681, 5.738], [9.397, 4.352, 7.391], [3.249, 10.052, 13.781], [9.627, -0.025, 10.626], [8.526, 4.096, 13.113], [7.549, 5.401, 12.725], [4.422, 7.692, 11.723], [5.011, 2.874, 6.103], [5.503, 6.865, 5.802], [4.252, 7.87, 5.81], [9.285, 7.407, 12.783], [9.721, 10.359, 12.204], [0.606, 0.595, 10.17], [9.069, 6.907, 8.116], [4.816, 9.271, 5.094], [9.362, 9.056, 9.845], [2.575, 9.297, 12.447], [7.658, 2.456, 10.774], [2.5, 8.381, 8.159], [2.096, 2.129, 6.494], [8.59, 2.023, 6.295], [2.827, 8.055, 11.38], [5.71, 4.23, 5.522], [5.738, 3.947, 8.786], [7.941, 6.899, 12.123], [8.7, 3.27, 11.697], [5.359, 1.043, 10.878], [10.015, 4.514, 13.502], [1.685, 7.072, 7.623], [0.053, 6.23, 5.885], [9.991, 10.393, 6.012], [1.025, 9.971, 6.237], [7.046, 3.521, 9.674], [6.66, 10.376, 8.473], [6.28, 5.552, 6.309], [3.852, 8.416, 7.277], [5.303, 1.534, 5.221], [3.381, 3.003, 6.068], [5.571, 2.79, 7.647], [1.128, 8.597, 5.408], [7.916, 3.043, 14.185], [5.718, 0.02, 5.668], [2.946, 6.941, 5.318], [1.91, 10.576, 19.904], [8.414, 1.676, 15.553], [6.939, 9.373, 21.712], [6.577, 9.663, 18.068], [2.883, 1.075, 13.76], [6.936, 4.126, 21.714], [7.97, 2.711, 19.154], [8.689, 3.8, 23.524], [8.688, 9.051, 23.525], [5.186, 5.24, 22.007], [3.486, 0.344, 17.881], [5.015, 0.274, 19.923], [9.965, 2.712, 18.585], [10.437, 9.374, 21.709], [1.695, 1.358, 23.472], [8.687, 10.489, 21.999], [6.96, 4.677, 19.3], [3.287, 1.716, 19.364], [10.642, 9.612, 19.128], [10.44, 1.399, 21.518], [5.189, 1.358, 23.471], [3.435, 4.127, 21.714], [1.543, 6.419, 17.818], [6.594, 4.456, 17.417], [5.189, 10.488, 22.0], [5.133, 5.275, 19.939], [1.686, 3.798, 23.532], [8.74, 5.336, 19.938], [6.532, 1.632, 16.798], [6.938, 6.65, 21.522], [3.437, 7.904, 23.104], [9.678, 2.714, 16.648], [3.437, 2.651, 23.099], [5.495, 6.233, 16.899], [10.438, 2.653, 23.1], [2.068, 5.768, 15.071], [3.585, 9.204, 19.198], [1.683, 9.051, 23.526], [1.688, 5.238, 22.007], [10.571, 6.225, 19.284], [2.069, 7.99, 19.706], [3.44, 1.404, 21.512], [8.356, 10.255, 19.858], [3.341, 6.28, 19.325], [5.183, 3.798, 23.528], [7.082, 8.348, 19.532], [5.006, 3.197, 16.791], [10.441, 4.123, 21.713], [8.681, 1.361, 23.469], [1.772, 5.216, 19.977], [1.694, 6.61, 23.476], [1.686, 10.49, 21.999], [6.874, 6.706, 18.412], [3.442, 6.654, 21.52], [3.436, 9.378, 21.717], [10.437, 6.65, 21.522], [8.69, 6.61, 23.478], [9.476, 7.945, 19.049], [6.704, 1.067, 18.982], [6.936, 1.4, 21.513], [5.189, 9.047, 23.525], [6.939, 7.902, 23.104], [10.186, 0.784, 14.959], [3.983, 7.682, 17.707], [10.438, 7.906, 23.101], [5.071, 2.604, 18.838], [3.145, 2.627, 16.325], [6.936, 2.652, 23.097], [8.69, 5.24, 22.004], [5.188, 6.607, 23.482], [3.842, 4.976, 17.7], [10.19, 0.748, 18.12], [1.64, 2.528, 18.526], [4.449, 5.39, 13.299], [2.031, 7.765, 16.21], [1.179, 9.328, 17.481], [4.886, 9.554, 13.667], [0.881, 2.144, 12.814], [5.742, 9.679, 15.982], [1.564, 0.805, 16.569], [7.636, 10.308, 15.081], [1.823, 4.435, 16.877], [0.661, 6.372, 13.479], [3.061, 9.549, 15.318], [5.13, 8.16, 19.943], [5.895, 7.604, 15.608], [5.143, 4.734, 15.489], [9.38, 9.365, 14.077], [10.379, 4.599, 18.11], [1.987, 6.792, 11.822], [6.81, 8.009, 12.602]]}, "notes_on_the_results": {"known_limit": "Where our DFT code holds a lanthanide's 4f shell in the core, it uses pslibrary's PAW files with an added f projector. That projector was set by agreement with VASP, so a repeat in VASP isn't wholly independent. "}, "run_times": ["melt and quench of 2 cells with the learned potential PET-MAD, 64 runs (163 atoms): 2,041 to 4,757 s each on 4 vCPUs (AMD EPYC, Intel Xeon).", "r²SCAN relaxation in our DFT code, 128 runs (163 atoms): 119 to 1,450 s each on 16 vCPUs (AMD EPYC, Intel Xeon).", "HSE06 single point in our DFT code, 4 runs (163 atoms): 458 to 1,595 s each on 16 vCPUs (AMD EPYC, Intel Xeon)."]}